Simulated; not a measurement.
{"formula": "NaLiRuF6", "space_group": "C2/c", "property": "magnetic ground state among collinear orders", "method": {"name": "r²SCAN", "program": "dft", "known_error": "On insulators without a U in our tests, it told rightly whether a magnet has a net moment or is an antiferromagnet in 124 of 135, missed measured ordered moments by 0.4 μB on average, and gave an order to 9 of 22 that really have none. Its competing phases and elements may have used any of our builds. Put on one zero, their energies agreed within 0.13 meV per atom in nine of ten, but about one magnetic run in fifty ended in another state."}, "notes": ["The moments are spins alone, and a site's is that within a sphere whose radius is about 0.4 of its atom's shortest bond. That holds only a third to three quarters of a 4d or 5d ion's spin.", "A label such as F1 counts that element's sites, in the structure's order."], "caution": "Some of these results are doubtful; see the notes after them.", "values": {"magnetic_order": "ferromagnetic", "kind_of_order_is_decided_in_this_method": false, "net_moment_μB_per_formula_unit": 2.0, "magnetisation_T": 0.21, "site_moments_μB": {"Ru": 1.18, "F1": 0.04, "F2": 0.03, "F3": 0.09}, "list_of_orders_from_another_structure_or_filling": [{"order": "spins opposed in all of the Ru–Ru pairs at 5.13 Å, half at 5.20 Å and half at 5.67 Å", "energy_meV_per_magnetic_atom": 0.0}, {"order": "parallel spins", "energy_meV_per_magnetic_atom": 0}, {"order": "spins opposed in none of the Ru–Ru pairs at 5.13 Å, none at 5.20 Å and all at 5.67 Å", "energy_meV_per_magnetic_atom": 0.0}, {"order": "spins opposed in all of the Ru–Ru pairs at 5.13 Å, half at 5.20 Å and none at 5.67 Å", "energy_meV_per_magnetic_atom": 0.1}]}, "structure": {"cell": {"a": 5.125, "b": 9.053, "c": 9.724, "beta": 90.29}, "sites": [["Na", "4a", 0, 0, 0], ["Li", "4e", 0, 0.3446, 0.25], ["Ru", "4e", 0, 0.6703, 0.25], ["F", "8f", 0.1456, 0.4892, 0.641], ["F", "8f", 0.172, 0.1771, 0.6425], ["F", "8f", 0.192, 0.1775, 0.1415]], "relaxed_in": "r²SCAN", "starting_structure": "a calculated one from the Alexandria database"}, "ground_state": {"method": "r²SCAN", "program": "dft", "energy_above_hull_meV_per_atom": 10}, "notes_on_the_results": {"notes": ["By their coarse meshes of k-points, the list's energies can be several meV off.", "The runs in the list of orders had another structure, spin state or filling of the orbitals than the ground state, so their energies don't measure the coupling of its spins.", "The lowest orders that were compared lie within 1 meV per magnetic atom of each other, so in this method the crystal would order only below about 10 K, if at all, unless other pairs of spins couple more strongly.", "The crystal's relaxation began in space group P-31c with 18 atoms in the primitive cell, and didn't keep that symmetry.", "The magnetic order is undecided, since the lowest states are too close to rank with confidence. One of them has opposed spins and no net moment, and the values are for another.", "This is the lowest state found from 15 collinear starts. The list's distances and energies, per Ru, are from rougher runs with fewer k-points, on one structure close to the final one. With the two compared states relaxed and with the full k-points, the best other state (spins opposed in none of the pairs at 5.13 Å, none at 5.20 Å and all at 5.67 Å) lies within 0.1 meV per Ru of it. The list leaves out further states, from +0.3 up.", "The starting structure's symmetry leaves electrons in a partly filled degenerate level, so strains that split it were tried too, and led to this state.", "Parallel spins gain 163 meV per Ru on leaving the crystal's symmetry, under which the electrons share a degenerate level's orbitals equally. That comes from filling some of those orbitals rather than others, together with the distortion, and mostly from the filling if the atoms hardly move.", "Without a U, the gap in r²SCAN of a compound with moments on an open d shell can be several times too narrow.", "The ground state leaves out spin–orbit coupling, which is strong on Ru, and can change or remove the moments, and with them the order and any gap."]}}